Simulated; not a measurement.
{"formula": "RbTl2BSe3", "space_group": "P2_1/m", "property": "refractive index and optical absorption", "method": {"name": "r²SCAN+rVV10 by independent particles, moved to HSE06's gap, without excitons, local fields, phonons or spin–orbit coupling", "program": "dft", "known_error": "In our tests on 54 crystals with direct gaps over 1.2 eV, it missed the refractive index measured below the gap by 3% on average, while Abbe numbers were about a quarter too high, and absorption near the edge was often only half the measured."}, "notes": ["Local fields, which are strong in a molecule or a molecular ion, would lower the index most along its bonds, and can halve the birefringence. If p, d or f levels of Tl form a band edge, spin–orbit coupling mixes them, which can brighten a weak or forbidden transition, though not one that parity forbids, and can shrink the spread between polarisations.", "The onsets share the error of HSE06's gap. In our tests on 56 compounds of Tl, Pb or Bi, HSE06 without spin–orbit coupling missed the measured gap by 0.5 eV on average, and was usually too wide.", "Coordinates of k are in the reciprocal axes of the conventional cell.", "The remaining notes are on the crystal's structure and ground state.", "The gap in r²SCAN+rVV10 is typically 20 to 30% too narrow, by our tests.", "With spin–orbit coupling a gap in r²SCAN+rVV10 is usually too narrow, so it needn't be nearer the real one than the gap without."], "caution": "Some of these results are doubtful; see the notes after them.", "values": {"refractive_index_at_long_wavelengths": 2.63, "electronic_permittivity": 6.92, "refractive_index_at_589_nm": 3.05, "refractive_index_at_589_nm_by_polarisation": {"at 41° from c": 2.66, "at 47° from a": 3.01, "along b": 3.43}, "birefringence_at_long_wavelengths": 0.374, "birefringence_at_589_nm": 0.77, "abbe_number": null, "onset_of_direct_absorption_at_1_per_μm_eV": 2.16, "onset_above_band_gap_eV": 0.47, "onset_of_direct_absorption_at_10_per_μm_eV": 2.73, "direct_absorption_at_589_nm_per_μm": 0.28, "efficiency_of_an_ideal_solar_cell_0.5_μm_thick_by_direct_absorption_percent": 15.0}, "structure": {"cell": {"a": 5.662, "b": 10.118, "c": 6.98, "beta": 95.5}, "sites": [["Rb", "2e", 0.2175, 0.25, 0.0457], ["Tl", "4f", 0.2563, 0.5464, 0.6526], ["B", "2e", 0.6051, 0.25, 0.7292], ["Se", "2e", 0.3252, 0.25, 0.5388], ["Se", "4f", 0.2671, 0.5817, 0.1732]], "relaxed_in": "r²SCAN+rVV10", "starting_structure": "a calculated one, made by putting other elements into a structure from the Materials Project or the Crystallography Open Database and relaxing it with the learned potential PET-OMat"}, "ground_state": {"method": "r²SCAN+rVV10", "program": "dft", "energy_above_hull_meV_per_atom": 5, "magnetic_order": "none"}, "notes_on_the_results": {"notes": ["Every transition is moved up by 0.28 eV, which makes the least direct gap 1.70 eV, as in HSE06. That is also its band gap.", "The transition across r²SCAN+rVV10's least direct gap, at the zone-boundary point k = (0, 0, 0.5), is forbidden or nearly so: its Kane energy 2|p|²/m is under 0.01 eV. The first transition at that point whose mean Kane energy is 1 eV or more lies 1.00 eV higher.", "Direct absorption that is under 1 per μm, but can still matter in a thick piece, begins at the least direct gap of 1.70 eV.", "Some polarisation reaches 1 per μm at 2.12 eV, and at 2.64 eV all of them do, a spread of 0.52 eV. The first polarisation lies along b and the last at 28° from a, 90° apart.", "Up to 9 eV, the mean ε₂, smoothed by 0.1 eV, has a peak of 11 at 4.2 eV.", "Light of 589 nm lies above the direct gap, so the index there is the real part of a complex one, which we haven't tested and which can change fast with the wavelength. The mean index rises by 0.3875 from 656 to 486 nm, for an Abbe number of 5.3, which doesn't count, since the crystal absorbs at or near those wavelengths.", "Sunlight (AM1.5G) offers 22.5 mA/cm² above the band gap of 1.70 eV, of which a film 500 nm thick on a mirror, with no reflection at its front, absorbs 11.8. With only the radiative loss of a perfect absorber with that gap, a film's efficiency would be 15.0%.", "Spin–orbit coupling, which is left out, narrows the least direct gap by 0.23 eV, and may move the onsets by as much. The absorption at 589 nm could then be much stronger."]}, "run_times": {"this_property": ["HSE06 single point with band energies (14 atoms, 40 k-points, bands at 4 k-points): 27 s on 32 vCPUs (Intel Xeon).", "r²SCAN+rVV10 single point with independent-particle optics (14 atoms, 40 k-points, 157 bands, k·p interpolation between the k-points): 1.7 min on 4 vCPUs (Intel Xeon).", "r²SCAN+rVV10 single point with independent-particle optics (14 atoms, 40 k-points, 1 k-point for the optics, 23 empty bands): 45 s on 4 vCPUs (Intel Xeon).", "Together these used 24 vCPU-minutes."]}}